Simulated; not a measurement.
{"formula": "Sr4MnTi3O12", "space_group": "Im-3m", "property": "magnetocrystalline anisotropy and orbital moments", "method": {"name": "r²SCAN with spin–orbit coupling, in the projected form, by second variation", "program": "dft", "known_error": "On insulators with first-row d³ or high-spin d⁵ ions in our tests, it missed the measured anisotropy by up to 0.35 meV per magnetic atom. On eight of those in the DFT code, second variation missed by up to 0.13 meV, which was half of that crystal's measured value, and gave the wrong sign for one with a tiny anisotropy. r²SCAN has no unique form for spins that can tilt. On 60 random magnets with small cells, in the DFT code but with older PAW data and coarser k-meshes, the spin–orbit part in its multicollinear form, which we trust less, differed from the projected form's by a median of 21%, and had the other sign for 6. In the projected form, second variation came within 10% of self-consistent runs for 56 of the 58 of those that had both."}, "notes": ["These values belong to the calculated collinear order, which may well not be the real one, and another order would have others.", "In the calculated order, spins are opposed in half of the Mn–Mn pairs at 6.72 Å and in 2/3 at 7.76 Å. The real crystal's pattern can be another.", "Spin–orbit coupling is added to the collinear state by second variation. In r²SCAN the spin moments within atomic spheres are Mn ±2.46 μB. This calculation leaves out the U, so its moments and gap differ from the ground state's. Without spin–orbit coupling, and on a rough k-mesh, the gap is about 2.1 eV.", "The anisotropy is for 0 K, and includes the dipolar energy. We haven't tested the orbital moments against measurements.", "The remaining notes are on the crystal's structure and ground state.", "In our tests on oxides, the gap in r²SCAN with a U missed measured ones by 0.5 eV on average, and was about as often too wide as too narrow.", "r²SCAN+U can choose the wrong magnetic order, or give one to a crystal that really has none."], "structure": {"cell": {"a": 7.763}, "sites": [["Sr", "8c", 0.25, 0.25, 0.25], ["Mn", "2a", 0, 0, 0], ["Ti", "6b", 0, 0.5, 0.5], ["O", "12d", 0.25, 0, 0.5], ["O", "12e", 0.2462, 0, 0]], "relaxed_in": "r²SCAN+U (U = 1.7 eV on Mn and 1.4 eV on Ti)", "starting_structure": "a calculated one from the Alexandria database"}, "values": {"anisotropy_constant_MJ_per_m3": 0.0031, "anisotropy_energy_meV_per_magnetic_atom": 0.0045, "easy_axis": "[011]", "hard_axis": "[0 1 −1]", "direction_is_clear_of_the_known_error": false, "orbital_moments_μB": {"spins along [011]": {"Mn": -0.015}, "spins along a": {"Mn": -0.015}}}, "ground_state": {"method": "r²SCAN+U", "program": "dft", "energy_above_hull_meV_per_atom": 3, "magnetic_order": "antiferromagnetic"}, "notes_on_the_results": {"notes": ["The easiest direction comes out as [011]. Spins along a cost 0.0045 meV per magnetic atom more, and along [0 1 −1], the hardest, 0.0107. The barrier between the first two is K = 0.0031 MJ/m³. K is less than semilocal functionals usually miss by in an insulator, so which direction is easier isn't settled. The order has less symmetry than the crystal, and this is for the domain whose spins are reversed by the shortest step along [1 1 −1] and kept by that along [111].", "In meV per magnetic atom, the energy along a less that along [011] is made of +0.0027 from spin–orbit coupling in second variation and +0.0018 from the dipolar fields between the atoms (without a sample's shape). Half the change in each element's spin–orbit energy is Sr +0.0002, Mn +0.0022, Ti +0.0001, O +0.0002. That splits what two elements cause together equally between them, and would add up to the first part if second order were exact.", "Orbital moments are means over a site's atoms, projected on orthogonalised (Löwdin) atomic orbitals, in second variation, and positive where parallel to the atom's spin.", "The dipolar part is summed over the spin density of the run without spin–orbit coupling. It leaves out each atom's field on itself, taking an atom to be all the points that lie nearest to it. With touching spheres as the atoms, it would be +0.0019 meV per magnetic atom, in place of +0.0018.", "In its projected form, r²SCAN sees the spin density only along the direction that is being tested, so a tilt of the spins away from that direction has no exchange field.", "The finest k-mesh has 256 points, with a smearing of 0.05 eV. The directions are compared by their free energies at that smearing. The PAW data and the cutoff, of 594 eV, are the defaults of the DFT code."]}, "run_times": {"this_property": ["r²SCAN single point (40 atoms, 32 k-points, spin-polarised): 62 s on 8 vCPUs (Intel Xeon).", "NumPy and SciPy, dipolar sum over the spin density: 51 s on 8 vCPUs (Intel Xeon).", "r²SCAN single point with force-theorem magnetic anisotropy, continued from the converged state, 2 runs (40 atoms, 32 k-points, spin-polarised): 3.0 min and 7.6 min (256-point k-mesh for the non-self-consistent bands) on 8 vCPUs (Intel Xeon).", "Together these used 1.7 vCPU-hours."]}}